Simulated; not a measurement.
{"formula": "La2Co2Cu", "space_group": "Immm", "property": "magnetic moments under pressure", "method": {"name": "r²SCAN, from cells of slightly less and more volume with the shape and atoms relaxed, at 0 K", "program": "dft", "known_error": "In our tests of r²SCAN on three strongly magnetic metals, the net moment's fall with pressure was within 12% of the measured one in two of them, but three times too small in YFe₂, and in 29 crystals whose d ln m/d ln V was 1 or more, another meta-GGA found no magnetic order in half, and typically differed by a factor of two in the rest."}, "notes": ["The remaining notes are on the crystal's structure and ground state.", "r²SCAN puts the magnetic metals Cr, Fe and Co too low in energy beside many of their compounds, so one that has been made can seem unstable, most of all where that element is among its competing phases.", "r²SCAN can give a metal moments that are too large, or that the real one lacks, and can choose the wrong order."], "caution": "The crystal's structure or ground state is in some doubt; see the notes after the results.", "values": {"log_moment_slope_with_log_volume": 1.53, "hydrostatic_bulk_modulus_GPa": 71.1}, "structure": {"cell": {"a": 4.6, "b": 4.805, "c": 9.018}, "sites": [["La", "4i", 0, 0, 0.3108], ["Co", "4g", 0, 0.2476, 0], ["Cu", "2b", 0, 0.5, 0.5]], "relaxed_in": "r²SCAN", "starting_structure": "a calculated one from the Alexandria database"}, "ground_state": {"method": "r²SCAN", "program": "dft", "energy_above_hull_meV_per_atom": 89, "magnetic_order": "antiferromagnetic"}, "notes_on_the_results": {"notes": ["With 2% less and more volume (steps of 0.02 in ln V), and the shape and atoms relaxed, in the same magnetic order, the pressure changes by +1.49 and −1.36 GPa, which is a bulk modulus of 71.1 GPa. Each 1% of volume changes a by 0.25%, b by 0.25% and c by 0.50%.", "The integral of the spin density's size, which is 0.78 μB per atom, changes by −3.09% when squeezed and by +3.04% when stretched, so d ln m/d ln V is 1.53.", "The remaining notes are on the crystal's structure and ground state.", "The crystal's relaxation moved far from the starting structure.", "The crystal's relaxation began in space group C2/m with 5 atoms in the primitive cell, and ended within 0.03 Å of the higher symmetry of space group Immm.", "In its magnetic order, a distortion strains the crystal by up to 0.2%, which is averaged out in the structure that is given."]}, "run_times": {"this_property": ["r²SCAN relaxation in a fixed cell, 11 runs (10 atoms, 480 k-points, spin-polarised): from 56 s (2 steps) to 3.9 min (3 steps) on 16 vCPUs, summing to 32 min."]}}